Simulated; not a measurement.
{"subject": "Segregation of Ta to the coincidence interface of Cu(111) with Al-terminated α-Al2O3(0001)", "series": ["Guests at the coincidence interface of Cu(111) with Al-terminated α-Al2O3(0001), in which the guest changes", "Ta at the interfaces of Cu (fcc), in which the other material or the faces that meet changes"], "method": "Plane-wave PAW r²SCAN, at a cutoff of 540 eV, with no spin–orbit coupling, zero-point energy or entropy. The periodic cell has 175 sites and one guest for every 0.72 nm² of the interface, 9.1 Å from its images. Its size is fixed, and its second interface, whose atoms are held, is 15.0 Å away across the Cu. The learned potential PET-MAD proposed forms at the interface from 23 starts. r²SCAN relaxed 6 of those forms, mostly the likeliest to be lowest. The perfect crystal, in a cell of 108 sites, was searched likewise. The starts had the guest both on sites and in holes, and an atom that it replaces goes to the perfect crystal. A guest beside a vacancy wasn't tried, and a large one may lie lower there. Nor was it tried on the sites of the Al2O3 or inside that, where it may lie lower. Relaxations ran to 0.015 eV/Å, looser than the program's default, on 6 k-points with a Gaussian smearing of 0.25 eV. Each energy is a single point on 33 k-points, at a smearing of 0.15 eV, with a search for lower electronic states, extrapolated to no smearing. In those the program solves a few k-points and interpolates to the rest, which isn't its default, and the search's trials take a coarser mesh. The other cells' meshes are about as dense. The other methods are such single points on r²SCAN's lowest structures, scaled to their own volume of Cu: PBEsol (510 eV, lengths × 0.9964) and RPBE (510 eV, lengths × 1.0269). Neighbours are an element's atoms up to 1.25 times as far as its nearest. A segregation energy is a form's energy less that of the guest's lowest form in the perfect crystal, so a negative one means that the interface binds it. Whether the guest would dissolve or precipitate isn't tested.", "known_errors": "In our tests on 6 cases at interfaces, twice the area moved the lowest segregation energy by 0.04 eV on average (8% of the mean size, and at most 0.11 eV), and the change in the work of separation by 0.07 eV on average (8% of the mean size, and at most 0.18 eV). Harder searches on other potentials found a form over 0.05 eV lower, in the bulk or at the interface, in none of 20 random cases, and on the faces in 4 of 20. None of those tests had a compound wire or SiO2. ", "lab_check": "Too few measurements could be compared to pass or fail our segregation energies at interfaces. Against the only one, a loosely measured enthalpy at Al's interface with Al₂O₃, r²SCAN bound the guest too weakly, by 57% of the measured size.", "clean_interface": {"method": "r²SCAN", "surface_cells_of_wire_and_partner": [13, 4], "angle_between_their_shortest_lattice_vectors_deg": 13.9, "wire_strain_percent": 0, "partner_principal_strains_percent": [-4.2, -4.2], "wire_thickness_A": 15.0, "partner_thickness_A": 10.1, "wire_atoms_in_a_full_layer": 13, "wire_atoms_added_at_the_interface": 4, "wires_outer_layers": [{"atoms": 4, "spacing_from_the_partners_first_layer_A": 0.79}, {"atoms": 13, "spacing_from_the_partners_first_layer_A": 2.64}], "pairs_across_the_interface": {"Cu-Al": {"shortest_A": 2.63, "within_3.04_A": {"pairs_per_nm2": 30.6, "mean_A": 2.77}}, "Cu-O": {"shortest_A": 2.0, "within_2.38_A": {"pairs_per_nm2": 16.7, "mean_A": 2.08}}}, "work_of_separation_J_m2": 1.68, "parted_face": "The faces keep the interface's own arrangement or number of atoms, so they aren't both perfect.", "work_of_adhesion_against_a_perfect_face_J_m2": 1.05, "work_of_parting_one_layer_within_the_wire_J_m2": 2.94, "found_by": "learned potentials' searches over translations and the number of the wire's atoms, with the lowest forms relaxed in r²SCAN. The orientation and termination were chosen, and the interface was kept sharp.", "works_between_the_materials": "They're of this form in a slab with the oxide's far face bare, since a second interface raises them."}, "in_the_perfect_crystal": [{"form": "in place of Cu", "r²SCAN": {"site_without_the_guest": {"neighbours": "12 Cu at a mean 2.53 Å", "Voronoi_volume_A3": 11.4}, "guest_to_neighbours_A": {"Cu": [2.59, 2.59, 2.59, 2.59, 2.59, 2.59, 2.59, 2.59, 2.59, 2.59, 2.59, 2.59]}, "guest_Voronoi_volume_A3": 12.3, "largest_move_of_the_host_A": 0.06, "guest_Bader_charge_e": 1.17, "guest_Hirshfeld_moment_muB": 0.0}, "PBEsol": {"guest_Hirshfeld_moment_muB": 0.0}, "RPBE": {"guest_Hirshfeld_moment_muB": 0.0}}], "at_the_interface": [{"form": "in place of Cu, 0.3 Å from the plane, towards the Al2O3", "such_places_per_nm2": 4.17, "r²SCAN": {"site_without_the_guest": {"neighbours": "3 O at a mean 2.09 Å, 3 Cu at a mean 2.42 Å and 4 Al at a mean 2.76 Å", "Voronoi_volume_A3": 11.8}, "guest_to_neighbours_A": {"O": [2.06, 2.07, 2.08], "Cu": [2.37, 2.62, 2.66], "Al": [2.8, 2.82, 2.88, 2.94]}, "guest_Voronoi_volume_A3": 12.3, "largest_move_of_the_host_A": 0.33, "guest_Bader_charge_e": 1.72, "guest_Hirshfeld_moment_muB": 0.23}, "PBEsol": {"guest_Hirshfeld_moment_muB": 0.0}, "RPBE": {"guest_Hirshfeld_moment_muB": 0.0}}, {"form": "in place of Cu, 0.3 Å from the plane, towards the Al2O3 (the tightest site)", "such_places_per_nm2": 1.39, "r²SCAN": {"site_without_the_guest": {"neighbours": "3 O at a mean 2.07 Å, 3 Cu at a mean 2.39 Å and 4 Al at a mean 2.75 Å", "Voronoi_volume_A3": 11.4}, "guest_to_neighbours_A": {"O": [2.03, 2.06, 2.09], "Cu": [2.47, 2.49, 2.54, 3.07], "Al": [2.79, 2.87, 2.89, 2.92]}, "guest_Voronoi_volume_A3": 12.1, "largest_move_of_the_host_A": 0.27, "guest_Bader_charge_e": 1.7, "guest_Hirshfeld_moment_muB": 0.35, "segregation_energy_eV": -0.95}}, {"form": "in place of Cu, 1.5 Å from the plane (the roomiest site)", "such_places_per_nm2": 1.39, "r²SCAN": {"site_without_the_guest": {"neighbours": "9 Cu at a mean 2.55 Å", "Voronoi_volume_A3": 14.7}, "guest_to_neighbours_A": {"Cu": [2.6, 2.6, 2.6, 2.63, 2.63, 2.63, 2.76, 2.76, 2.76, 3.0, 3.0, 3.01], "O": [3.42, 3.43, 3.43, 4.27, 4.27], "Al": [3.5, 3.51, 3.51, 4.02]}, "guest_Voronoi_volume_A3": 15.2, "largest_move_of_the_host_A": 0.13, "guest_Bader_charge_e": 1.2, "guest_Hirshfeld_moment_muB": 0.0, "segregation_energy_eV": -0.66}}, {"form": "interstitial, 0.2 Å from the plane, towards the Al2O3", "such_places_per_nm2": 4.17, "r²SCAN": {"nearest_site_of_the_clean_cell_A": 2.08, "guest_to_neighbours_A": {"O": [2.11, 2.14, 2.15], "Cu": [2.46, 2.47, 2.64, 2.65, 2.69, 2.77, 2.81], "Al": [2.76, 2.83, 2.88, 2.91]}, "guest_Voronoi_volume_A3": 11.4, "largest_move_of_the_host_A": 0.42, "guest_Bader_charge_e": 1.55, "guest_Hirshfeld_moment_muB": 0.0, "segregation_energy_eV": -0.4}}, {"form": "interstitial, on the plane", "such_places_per_nm2": 1.39, "r²SCAN": {"nearest_site_of_the_clean_cell_A": 1.56, "guest_to_neighbours_A": {"O": [2.15, 2.15, 2.16], "Cu": [2.36, 2.8, 2.8, 2.8, 2.91, 2.91, 2.93], "Al": [2.79, 2.87, 2.87, 2.87]}, "guest_Voronoi_volume_A3": 12.3, "largest_move_of_the_host_A": 0.8, "guest_Bader_charge_e": 1.57, "guest_Hirshfeld_moment_muB": 0.0, "segregation_energy_eV": -0.37}}, {"form": "in place of Cu, 1.4 Å from the plane", "such_places_per_nm2": 4.17, "r²SCAN": {"site_without_the_guest": {"neighbours": "10 Cu at a mean 2.56 Å, 1 Al at a mean 2.92 Å and 3 O at a mean 3.74 Å", "Voronoi_volume_A3": 13.3}, "guest_to_neighbours_A": {"Cu": [2.55, 2.58, 2.58, 2.59, 2.59, 2.61, 2.62, 2.63, 2.65, 2.7, 2.99], "Al": [3.01], "O": [3.37, 3.79, 4.03, 4.15]}, "guest_Voronoi_volume_A3": 14.0, "largest_move_of_the_host_A": 0.22, "guest_Bader_charge_e": 1.05, "guest_Hirshfeld_moment_muB": 0.0, "segregation_energy_eV": -0.27}}], "cohesion": {"method": "The cell is parted between its two materials by 13 Å of vacuum, with a dipole correction, and relaxed. The change in the work of separation is the guest's energy on the faces less that in its lowest form at the interface (Rice and Wang's measure), so a positive one strengthens it and a negative one embrittles it. This is ideal brittle parting, with no plasticity, and it matters only as far as the guest gathers there. r²SCAN relaxed 4 of the potential's forms on the faces. The two materials stay joined at the cell's second interface.", "lab_check": "This sort missed its lab check, of the sign of a guest's effect on adhesion. With the guest in the lowest form that counted on either face, r²SCAN (in some cases r²SCAN+rVV10) had the right sign in 12 of 13 cases where it lowers a measured adhesion, and in 6 of 11 where it raises one (3 of 11 before we found values on oxides' faces unsound, and stopped counting them). With the guest kept on the wire's face those were 9 of 13 and 9 of 11. Most of the measurements are loose, and a bare face can be far more reactive than a real one.", "doubts": ["Some of these results are doubtful; see the notes after them."], "with_the_guest_on_the_face_of_the_wire": {"form": "in place of Cu, 1.8 Å beneath the outermost plane of the face of Cu, which is only of adatoms", "r²SCAN": {"site_without_the_guest": {"neighbours": "12 Cu at a mean 2.51 Å", "Voronoi_volume_A3": 11.1}, "guest_to_neighbours_A": {"Cu": [2.47, 2.47, 2.5, 2.59, 2.6, 2.61, 2.61, 2.61, 2.62, 2.62, 2.62, 2.63]}, "guest_Voronoi_volume_A3": 12.1, "largest_move_of_the_host_A": 0.29, "guest_Bader_charge_e": 1.22, "guest_Hirshfeld_moment_muB": 0.0, "change_in_work_function_eV": -0.21, "segregation_energy_eV": -0.77}, "PBEsol": {"guest_Hirshfeld_moment_muB": 0.0}, "RPBE": {"guest_Hirshfeld_moment_muB": 0.0}, "at_this_coverage": {"r²SCAN": {"J_m2": 0.11, "percent_of_the_clean_work": 6.6}}}, "with_the_guest_on_the_face_of_the_other_material": "No value is given. In this cell a guest there can trade electrons with the wire, through the second interface, which it couldn't once they were parted. ", "notes_on_the_results": {"doubts": ["Relaxed again without the guest, the host of the form on the Cu ends in another form, 0.59 eV below the clean parted cell in r²SCAN. The guest's energies there count from that host. If it takes that form only once the guest has gone, they're too high by as much.", "So its faces are metastable, and the value of a guest that disturbs them is unsure by up to about 0.6 eV."]}}, "structure": {"about": "The lowest form at the interface, relaxed in r²SCAN, in Å, from the guest outwards. The interface is normal to z.", "cell": [[8.849, 2.19, 0.0], [-6.321, 6.569, 0.0], [0.0, 0.0, 25.072]], "atoms": "Ta 0.00 0.00 0.00; O 1.35 0.36 1.52; O -0.43 -1.34 1.52; O -1.01 1.06 1.48; Cu -0.63 0.32 -2.26; Cu 0.79 -1.89 -1.64; Cu 2.05 0.31 -1.67; Al 0.64 -2.61 0.79; Al 1.90 1.93 0.78; Al -2.66 0.76 0.82; Al -0.03 0.02 2.94; Cu 0.78 2.40 -1.58; Cu -1.69 -1.93 -1.68; Cu -3.01 0.23 -1.63; O 2.14 -2.20 1.59; Cu -1.78 2.40 -1.73; O 0.81 3.01 1.61; O -3.04 -0.74 1.61; Al 2.52 -0.71 2.50; Al -1.94 -1.81 2.52; Al -0.67 2.59 2.51; O 1.13 -1.06 3.75; O 0.32 1.56 3.75; O -1.53 -0.44 3.76; Cu 0.80 1.05 -3.95; Cu -0.51 -1.25 -3.96; O 3.95 -0.24 1.52; Cu 3.32 -1.89 -1.83; O -2.29 -3.29 1.57; O -3.63 1.95 1.59; Cu 2.00 -1.14 -3.81; Cu 3.16 -3.28 0.07; Cu -0.45 -4.09 -1.96; Cu -4.48 -0.93 0.05; Cu -1.89 1.08 -4.03; O 2.88 0.65 3.73; O -0.93 -2.81 3.74; O -2.03 2.22 3.74; Cu -0.52 3.16 -3.80; Cu -2.99 -1.14 -3.87; Cu 4.63 0.19 -1.95; Cu 3.29 1.01 -3.87; Cu 0.76 -3.35 -3.91; Al 5.01 -1.43 0.81; Cu -4.30 2.46 -1.84; Al 3.13 -3.26 2.85; Al 0.61 -2.54 4.69; Al 1.88 1.85 4.68; Al -4.45 -1.07 2.84; Al -2.56 0.75 4.69; Cu 2.01 3.19 -3.87; O 3.49 -1.72 3.76; Cu -1.82 -3.37 -3.87; O -3.30 -2.14 3.77; O -0.27 3.94 3.77; O -4.11 0.46 3.77; O 4.54 -2.93 1.57; O -5.44 0.00 1.58; Al 2.51 -0.71 5.13; Al -1.92 -1.81 5.13; Al -0.66 2.58 5.13; Cu -5.55 0.27 -1.77; Cu -4.34 1.01 -3.85; Al -5.10 1.50 2.53; Cu -3.06 3.23 -3.88; Cu 0.72 -0.42 -5.95; Cu 4.55 -1.20 -3.92; O 1.46 0.48 5.96; O -0.36 -1.50 5.97; O -1.16 1.07 5.97; Cu -0.54 1.77 -5.97; Cu -1.81 -0.43 -5.98; Cu 5.80 -1.95 -1.74; Cu 2.01 1.77 -5.96; Cu -0.56 -2.64 -5.97; O -4.69 2.85 3.77; O 2.00 -2.21 5.98; O 0.90 2.88 5.97; O -2.96 -0.61 5.98; Cu 1.98 -2.59 -5.93; Cu 3.24 -0.42 -5.93; O -6.23 2.51 1.54; Cu -3.12 1.80 -5.99; Al -0.01 0.01 7.02; Al 5.03 -1.44 4.68; O 0.20 -3.90 5.97; O 3.26 2.17 5.97; Cu 0.71 3.94 -5.91; O -3.52 1.79 5.98; O 4.07 -0.40 5.97; Cu -4.32 -0.42 -5.93; Al -5.08 1.48 5.13; O -6.46 1.15 3.77; Al 1.88 1.84 7.24; Cu 7.38 -2.23 0.06; Al 0.62 -2.55 7.26; Al -2.54 0.75 7.26; Cu 4.51 -2.63 -5.94; Cu -0.57 0.32 -8.02; O 4.62 -2.80 5.98; Cu 1.96 0.32 -8.00; Cu 0.69 -1.86 -8.01; O 0.44 1.39 8.16; Cu 5.78 -0.42 -5.94; O -1.42 -0.27 8.18; O 0.94 -1.08 8.20; Al 7.55 -2.17 2.84; Al 3.14 -3.27 7.03; Cu -5.61 1.76 -5.95; Al -4.44 -1.07 7.02; Cu 0.70 2.52 -8.00; Cu -1.84 -1.87 -8.02; Cu -1.84 2.52 -8.01; Cu -3.10 0.33 -8.02; O 2.99 0.82 8.16; O -0.82 -3.00 8.18; O -2.20 2.23 8.18; Cu 3.22 -1.87 -8.00; O 6.42 -1.12 5.98; Al 5.03 -1.44 7.26; Cu -0.58 -4.06 -8.01; O 2.21 3.31 8.16; O 1.73 -3.57 8.18; Al 2.51 -0.70 8.73; O -3.97 0.29 8.20; Al -1.91 -1.81 8.73; Al -0.63 2.57 8.73; O 3.59 -1.89 8.18; Cu 4.49 0.32 -7.99; Cu -4.37 2.53 -8.02; O 5.37 0.03 8.18; Cu -5.62 0.32 -8.01; Cu 5.75 -1.87 -8.00; Cu 0.67 1.07 -10.06; Cu -0.60 -1.12 -10.08; Al -5.08 1.46 8.73; Cu -1.87 1.08 -10.06; Cu 1.93 -1.11 -10.08; O 6.15 -2.45 8.20; Al 7.56 -2.17 7.02; Cu -3.13 -1.12 -10.07; Cu 3.21 1.07 -10.06; Cu 0.68 -3.30 -10.06; Cu -0.58 3.26 -10.08; Cu 1.93 3.27 -10.05; Cu -1.86 -3.31 -10.07; Cu -0.68 0.37 10.79; Cu 0.63 -1.76 10.79; Cu -3.12 3.26 -10.07; Cu 4.46 -1.13 -10.04; Cu -4.39 1.07 -10.08; Cu 1.93 0.39 11.00; Cu -3.23 0.37 10.79; Cu 0.60 2.53 11.00; Cu -1.92 2.55 10.94; Cu -1.91 -1.81 11.12; Cu -0.63 -3.96 10.79; Cu 3.17 -1.81 10.94; Cu 4.44 0.35 10.79; Cu -4.45 2.59 10.94; Cu 0.62 -0.37 -12.15; Cu -0.62 1.80 -12.10; Cu -1.90 -0.32 -12.10; Cu 1.91 1.82 -12.06; Cu 5.71 -1.85 10.79; Cu -0.57 -2.57 -12.12; Cu -5.73 0.42 11.00; Cu 3.20 -0.36 -12.10; Cu 1.91 -2.54 -12.13; Cu -3.16 1.82 -12.13; Cu 0.66 4.04 -12.15; Cu -4.39 -0.39 -12.15; Cu 4.45 -2.57 -12.13; Cu 5.67 -0.41 -12.10; Cu -5.69 1.84 -12.10"}, "run_times": ["relaxations with the learned potential PET-MAD, which propose the guest's sites, 3 runs (108 to 175 atoms): 130 to 577 s each on 16 vCPUs (AMD EPYC).", "r²SCAN relaxation, 3 runs (108 to 175 atoms): 102 to 659 s each on 8 vCPUs (AMD EPYC, Intel Xeon).", "r²SCAN relaxation, 5 runs (108 to 176 atoms): 273 to 1,771 s each on 16 vCPUs (AMD EPYC 9755, Intel Xeon, Intel Xeon Platinum 8488C).", "r²SCAN single point, with a search for lower electronic states, in the DFT code, 2 runs (108 to 175 atoms): 44 to 92 s each on one H200.", "r²SCAN single point, with a search for lower electronic states, in the DFT code, 2 runs (108 to 175 atoms): 419 to 1,011 s each on 16 vCPUs (AMD EPYC).", "PBEsol stresses of the perfect crystal, for its lattice, in the DFT code (1 atoms): 4 s on 16 vCPUs (AMD EPYC).", "PBEsol single point, with a search for lower electronic states, in the DFT code (108 atoms): 597 s on 16 vCPUs (Intel Xeon).", "PBEsol single point, with a search for lower electronic states, in the DFT code, 3 runs (108 to 175 atoms): 24 to 65 s each on one H200.", "RPBE stresses of the perfect crystal, for its lattice, in the DFT code (1 atoms): 5 s on 16 vCPUs (AMD EPYC).", "RPBE single point, with a search for lower electronic states, in the DFT code (108 atoms): 705 s on 16 vCPUs (Intel Xeon).", "RPBE single point, with a search for lower electronic states, in the DFT code, 2 runs (108 to 175 atoms): 30 to 33 s each on one H200.", "r²SCAN relaxation, in which at least one calculation stopped for want of memory, 3 runs: 1,048 to 1,839 s each on 16 vCPUs (AMD EPYC, Intel Xeon).", "r²SCAN relaxation, 13 runs (175 to 176 atoms): 14 to 108 s each on one H100.", "r²SCAN single point, with a search for lower electronic states, in the DFT code, 10 runs (175 to 176 atoms): 41 to 105 s each on one H100.", "PBEsol single point, with a search for lower electronic states, in the DFT code, 5 runs (175 atoms): 35 to 67 s each on one H100.", "RPBE single point, with a search for lower electronic states, in the DFT code, 6 runs (175 atoms): 40 to 59 s each on one H100.", "r²SCAN relaxation (175 atoms): 19 s on one H200."]}